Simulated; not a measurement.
{"formula": "Ca3Pd2Zn9", "space_group": "Immm", "property": "Bader charges", "method": {"name": "r²SCAN, with Bader's analysis of the density", "program": "our DFT code", "known_error": "In our tests on over 100 crystals, our DFT code's and VASP's mean charges of an element differed by 0.01 e in the median, and by about 0.3 e at most, in perchlorates, where our DFT code's match a calculation with all the electrons."}, "notes": ["Sites are numbered by element in the order of the structure's list, and are given only where an element's atoms differ by 0.05 e or more.", "A Bader charge is not an oxidation state: in a salt it's usually smaller, and in an alloy it also counts how the atoms share the space.", "Our own script averages the atoms' charges, and gives any maximum of the density on a bond between two like atoms of a non-metal or metalloid to those atoms.", "Electrons between the atoms, as in an electride, count as an atom's unless the density has a maximum there."], "values": {"mean_charges_e": {"Ca": 1.37, "Pd": -0.84, "Zn": -0.27}, "charges_of_unlike_sites_e": {"Zn1": -0.04, "Zn2": -0.26, "Zn3": -0.34}, "mean_basin_volumes_Å3": {"Ca": 13.7, "Pd": 21.8, "Zn": 18.5}}, "structure": {"cell": {"a": 4.337, "b": 8.968, "c": 12.927}, "sites": [["Ca", "2a", 0, 0, 0], ["Ca", "4i", 0, 0, 0.3039], ["Pd", "4h", 0, 0.1924, 0.5], ["Zn", "2d", 0.5, 0, 0.5], ["Zn", "8l", 0, 0.2816, 0.1246], ["Zn", "8l", 0, 0.3544, 0.3319]], "relaxed_in": "r²SCAN", "starting_structure": "a calculated one from the Alexandria database"}, "ground_state": {"method": "r²SCAN", "program": "our DFT code", "energy_above_hull_meV_per_atom": 20, "magnetic_order": "none"}, "run_times": {"this_property": ["Our DFT code, r²SCAN single point with Bader charges (14 atoms, 400 k-points): 16 s on 16 vCPUs (AMD EPYC)."]}}